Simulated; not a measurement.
{"what": "The passage of one Cl atom through graphene with a divacancy rebuilt as three pentagons and three heptagons.", "series": ["Non-metal atoms through graphene with a divacancy rebuilt as three pentagons and three heptagons (the atom changes)", "Cl atoms through openings in graphene (the opening changes)"], "method": "Plane-wave PAW DFT in VASP 6.6.1, with Gaussian smearing of 0.05 eV, and a correction of the energy for the cell's dipole. Structures, and every value that names no other method, are from r²SCAN+rVV10 on a shifted 2×2 k-mesh, at its own lattice constant. Structures, paths and vibrations are on quicker settings (450 eV, coarser grids and softer datasets), and the values under energies are single points at 500 eV. At each minimum and top the next lower total moment was tried too. So was the next higher, if the free guest and the empty sheet have that much, if moments were opposed, or if the gap for turning a spin was under 1.2 eV. Where a low-lying state had two or more unpaired electrons on separate atoms, one start with those opposed was tried as well. The values of HSE06+D3(BJ), rev-vdW-DF2, RPBE+D3(0) are single points at those structures, from r²SCAN+rVV10's lowest spin state and any of another total within 0.4 eV, and not their own minima or saddles. D3 is added by the library dftd3, with no three-body term. Each value under energies includes the change that r²SCAN+rVV10 gave on a shifted 4×4 k-mesh. The periodic cell is neutral, with one guest, and the sheet free-standing, with no substrate or field. Spin is collinear, with no spin–orbit coupling. Energies are static, with no zero-point or thermal terms, except where they say so.", "search": "The learned potential PET-MAD-S 1.6 proposed the structures: it dropped the atom on up to ten spots of each face (or of one, where they're alike) and put it at 16 random places in the sheet, all within 2.3 Å of the defect's middle, and relaxed 10 ways through, of which 1 had its minima relaxed in DFT. The minima and tops given here were then relaxed in r²SCAN+rVV10, with every atom free and the cell fixed, by our own optimiser. A hop's images were roughly relaxed across it, each with a spring to its proposed place, and its saddle was then converged with no spring. A saddle's order was tested only in the guest's own vibrations. The atom was also dropped into the widest channel in r²SCAN+rVV10 itself, and straight over the potential's best landing if that lay within the sheet and no other drop had reached it. The path is the lowest over all those hops, which may be joined through copies by symmetry. Hops that looked far lower than the highest weren't climbed. No path was tried on which the atom stays behind in place of one of the sheet's, or carries one away, so a lower route may exist.", "lab_check": "This kind missed its only measured barrier: r²SCAN+rVV10 gives 4.2 eV for H through flat graphene, four times the 1.0 eV that one lab infers for it (Sun et al., arXiv:1912.09220), perhaps of another process. H's binding to graphene is within 3% of a value inferred from its lifetime on graphite, and Si's bond in graphene's vacancy within 4% of its imaged length. Six of seven observed sites or moments are right. The exception is H on h-BN, which is seen on B in a thin film, and here rests unbonded. Nothing is checked for the chalcogenides, or for a barrier at a defect.", "known_errors": "The search can miss a lower path or minimum. Two random cases that were searched again, harder and from another seed, gave the same within 1 meV, which is too few to say how often. The cell's size is still untested for atoms. The other functionals are at the main one's lattice constant, so part of their spread is strain. In graphene and h-BN, RPBE gains about 0.8 eV for each Å by which the sheet's bonds lengthen in all, which can be most of a low barrier, and rev-vdW-DF2 a third of that. ", "definitions": "A minimum counts if the guest has pulled none of the sheet's atoms from its place and lies within 3.1 Å of the defect's axis, or else only where no other was found. A landing is the lowest such one that an atom dropped from that side relaxed into, which can lie within the sheet, or any lower one on the paths at over 0.5 Å from the middle on that side, if the way from there has the same top. A barrier is the path's top over that landing, so it leaves out the energy to get away again afterwards. The binding energy is the free atom's and the empty sheet's, less that of the deepest minimum that counts, which needn't lie on the path. A height is over the sheet's middle plane, as that lies about the atom. ", "empty_sheet": {"cell": "C70", "lattice_constant_A": 2.456, "faces_are_alike": true, "widest_straight_channel_radius_to_the_nuclei_A": 1.59, "buckling_A": 0.0, "cell_moment_muB": 0, "about": "It was relaxed from the lowest form that an earlier search, in our DFT code, had found from starts near the plain cut. One whose atoms have hopped to other sites could be lower."}, "free_atom_moment_muB": {"r²SCAN+rVV10": 1.0, "HSE06+D3(BJ)": 1.0, "rev-vdW-DF2": 1.0, "RPBE+D3(0)": 1.0}, "outcome": "In r²SCAN+rVV10 the top lies 6.1 eV over the free atom, so a landed atom leaves the sheet more easily than it passes, unless leaving has as high a barrier, which wasn't calculated.", "energies": {"barrier_from_above_eV": {"r²SCAN+rVV10": 7.79, "HSE06+D3(BJ)": 7.69, "rev-vdW-DF2": 7.81, "RPBE+D3(0)": 8.35}, "binding_energy_eV": {"r²SCAN+rVV10": 1.68, "HSE06+D3(BJ)": 1.76, "rev-vdW-DF2": 1.76, "RPBE+D3(0)": 1.53}, "top_over_the_free_atom_eV": {"r²SCAN+rVV10": 6.11, "HSE06+D3(BJ)": 5.93, "rev-vdW-DF2": 6.05, "RPBE+D3(0)": 6.82}, "deepest_minimum_over_half_a_molecule_of_Cl₂_eV": {"r²SCAN+rVV10": -0.39, "HSE06+D3(BJ)": -0.44, "rev-vdW-DF2": -0.34, "RPBE+D3(0)": -0.23}, "top_over_half_a_molecule_of_Cl₂_eV": {"r²SCAN+rVV10": 7.4, "HSE06+D3(BJ)": 7.25, "rev-vdW-DF2": 7.46, "RPBE+D3(0)": 8.12}, "deepest_minimum_over_an_adatom_on_the_perfect_sheet_eV": {"r²SCAN+rVV10": -0.79, "HSE06+D3(BJ)": -1.08, "rev-vdW-DF2": -0.7, "RPBE+D3(0)": -0.54}, "top_over_an_adatom_on_the_perfect_sheet_eV": {"r²SCAN+rVV10": 6.99, "HSE06+D3(BJ)": 6.61, "rev-vdW-DF2": 7.11, "RPBE+D3(0)": 7.81}}, "agreement": {"barrier_from_above": "The 4 functionals span 0.66 eV (8% of r²SCAN+rVV10's value), and agree on the sign.", "binding_energy": "The 4 functionals span 0.23 eV (14% of r²SCAN+rVV10's value), and agree on the sign.", "top_over_the_free_atom": "The 4 functionals span 0.89 eV (15% of r²SCAN+rVV10's value), and agree on the sign."}, "the_guest's_vibrations_per_cm": {"about": "Harmonic, and negative where imaginary. The sheet is held still, so the top's lowest, which is taken as the one along the path, can be real. Those under about 100, or 200 for H, are within the noise.", "at_the_landing_from_above": [122, 158, 290], "at_the_top": [-255, 574, 748]}, "what_zero_point_energy_would_add_to_the_barrier_eV": 0.05, "rates": {"about": "Passages a second of an atom at the upper landing, by harmonic transition-state theory with no tunnelling: the prefactor times exp(−barrier/kT). The prefactor has only the guest's own vibrations and zero-point energy, with the sheet held still and soft or imaginary modes taken as at least 50 cm⁻¹, so it's rough, by a factor of ten or more. It leaves out getting away on the far side, and the atom's leaving, pairing or etching the sheet by easier ways.", "at_25_C": {"log10_of_the_prefactor_per_s": 11.3, "log10_of_the_rate_per_s": {"r²SCAN+rVV10": -120.4, "HSE06+D3(BJ)": -118.7, "rev-vdW-DF2": -120.7, "RPBE+D3(0)": -129.8}, "spread_in_decades": 11.2}, "at_400_C": {"log10_of_the_prefactor_per_s": 11.5, "log10_of_the_rate_per_s": {"r²SCAN+rVV10": -46.8, "HSE06+D3(BJ)": -46.0, "rev-vdW-DF2": -46.9, "RPBE+D3(0)": -51.0}, "spread_in_decades": 4.9}}, "landing_from_above": {"height_A": 2.09, "nearest_neighbours_A": {"C": [1.89]}, "moment_in_the_guest's_paw_sphere_muB": 0.0, "guest_bader_charge_e": -0.26, "largest_move_of_a_sheet_atom_A": 0.34, "cell_moment_muB": 0}, "top_of_the_path": {"height_A": -0.06, "nearest_neighbours_A": {"C": [1.58, 1.61]}, "moment_in_the_guest's_paw_sphere_muB": 0.04, "guest_bader_charge_e": -0.15, "largest_move_of_a_sheet_atom_A": 0.98, "sheet_bonds_opened": ["C–C from 1.52 to 2.78 Å"], "cell_moment_muB": {"r²SCAN+rVV10": 1.0, "HSE06+D3(BJ)": 1.0, "rev-vdW-DF2": 0.0, "RPBE+D3(0)": 0.89}, "energy_of_deforming_the_sheet_alone_eV": 5.76}, "path": {"about": "From above to below, in r²SCAN+rVV10 on the quicker settings and the coarser mesh. Energies count from the landing from above, and the images' include the smearing's entropy. Images are only roughly relaxed, on springs, and can lie a few per cent over a saddle. Of two humps in a hop that mirror each other only one was climbed.", "steps": [{"minimum_eV": 0.0, "height_A": 2.09, "nearest_neighbours_A": {"C": [1.89]}}, {"hop": "climbed", "top_eV": 7.74, "images_height_A": [2.09, 2.09, 2.01, 1.81, 1.15, 0.84, -0.06, -0.65, -1.17, -1.44, -2.0, -2.1, -2.09], "images_eV": [0.0, 0.2, 0.92, 2.69, 4.44, 5.83, 7.74, 6.26, 4.16, 3.43, 1.0, 0.2, 0.0], "images_cell_moment_muB": [0.0, 0.0, 0.0, 0.0, 0.0, 0.0, 1.0, 1.0, 0.0, 0.0, 0.0, 0.0, 0.0]}, {"minimum_eV": 0.0, "height_A": -2.09, "nearest_neighbours_A": {"C": [1.89]}}], "crosses_this_far_from_the_axis_A": 1.8}, "structures": {"about": "Cartesian positions in Å, from r²SCAN+rVV10, of the guest and then of 24 of the sheet's atoms about its way.", "cell": [[14.737, 0.0, 0.0], [-7.368, 12.762, 0.0], [0.0, 0.0, 14.0]], "empty": ["C -1.27 3.60 0.00", "C -0.17 2.70 0.00", "C 2.36 -2.65 0.00", "C 3.62 -3.43 0.00", "C 2.42 -1.20 0.00", "C 2.42 1.20 0.00", "C 3.75 0.70 0.00", "C 1.12 3.37 0.00", "C 2.36 2.65 0.00", "C 3.75 -0.70 0.00", "C 4.97 -1.40 0.00", "C -3.48 0.72 0.00", "C -2.48 -2.90 0.00", "C -1.27 -3.60 0.00", "C -3.48 -0.72 0.00", "C -2.25 -1.50 0.00", "C -2.25 1.50 0.00", "C 1.16 -4.85 0.00", "C -0.17 -2.70 0.00", "C 1.12 -3.37 0.00", "C 0.00 0.00 0.00", "C 1.49 0.00 0.00", "C -0.74 1.29 0.00", "C -0.74 -1.29 0.00"], "landing_from_above": ["Cl 1.43 0.00 2.23", "C -1.27 3.59 0.01", "C -0.17 2.69 0.03", "C 2.37 -2.66 0.05", "C 3.63 -3.44 0.01", "C 2.46 -1.24 0.05", "C 2.46 1.24 0.06", "C 3.75 0.70 -0.03", "C 1.11 3.37 0.05", "C 2.37 2.66 0.05", "C 3.75 -0.70 -0.03", "C 4.97 -1.41 -0.06", "C -3.48 0.72 -0.05", "C -2.49 -2.90 -0.01", "C -1.27 -3.59 0.01", "C -3.48 -0.72 -0.04", "C -2.27 -1.51 -0.03", "C -2.27 1.50 -0.03", "C 1.16 -4.84 0.04", "C -0.17 -2.69 0.03", "C 1.12 -3.37 0.05", "C -0.07 0.00 0.03", "C 1.48 0.00 0.34", "C -0.75 1.28 -0.01", "C -0.75 -1.29 -0.01"], "top_of_the_path": ["Cl 1.43 -1.04 -0.38", "C -1.32 3.65 0.34", "C -0.24 2.77 0.22", "C 2.57 -2.95 -0.57", "C 3.78 -3.62 -0.33", "C 2.85 -1.61 -0.78", "C 2.39 1.32 -0.23", "C 3.70 0.65 -0.35", "C 1.09 3.40 0.14", "C 2.36 2.73 -0.02", "C 3.90 -0.76 -0.57", "C 5.09 -1.46 -0.38", "C -3.54 0.75 0.17", "C -2.47 -2.89 0.04", "C -1.26 -3.59 -0.05", "C -3.51 -0.69 0.10", "C -2.29 -1.48 0.04", "C -2.38 1.59 0.26", "C 1.18 -4.90 -0.15", "C -0.16 -2.72 -0.18", "C 1.18 -3.46 -0.32", "C -0.27 0.25 -0.08", "C 1.16 0.55 -0.33", "C -0.95 1.43 0.18", "C -0.86 -1.20 -0.09"]}, "run_times": ["r²SCAN+rVV10 relaxations of the perfect sheet's unit in VASP, at eight lattice constants (2 atoms): 292 s on 8 vCPUs (AMD EPYC).", "r²SCAN+rVV10 relaxation in VASP, with any trials of other spin states, 6 runs (70 to 71 atoms): 1,728 to 22,937 s each on 16 vCPUs (AMD EPYC, Intel Xeon).", "a search for resting places and paths, by the learned potential PET-MAD-S 1.6 (71 atoms): 334 s on 8 vCPUs (AMD EPYC).", "r²SCAN+rVV10 relaxation of one image across its path, in VASP, 12 runs (71 atoms): 767 to 8,430 s each on 16 vCPUs (AMD EPYC, Intel Xeon).", "r²SCAN+rVV10 search for a saddle in VASP, with the guest's vibrations and any trials of other spin states there (71 atoms): 11,449 s on 16 vCPUs (AMD EPYC).", "single points in VASP, with any trials of other spin states, by r²SCAN+rVV10, rev-vdW-DF2, RPBE+D3(0), 3 runs (70 to 71 atoms): 5,174 to 24,514 s each on 16 vCPUs (AMD EPYC, Intel Xeon).", "single points in VASP, with any trials of other spin states, by r²SCAN+rVV10, HSE06+D3(BJ), 3 runs (70 to 71 atoms): 4,419 to 6,090 s each on 32 vCPUs (AMD EPYC).", "single points in VASP, with any trials of other spin states, by r²SCAN+rVV10 (70 atoms): 3,575 s on 16 vCPUs (AMD EPYC).", "the guest's vibrations by finite differences, in r²SCAN+rVV10, in VASP (71 atoms): 949 s on 16 vCPUs (AMD EPYC).", "single points in VASP, with any trials of other spin states, by r²SCAN+rVV10, rev-vdW-DF2, RPBE+D3(0), 2 runs (1 to 2 atoms): 192 to 544 s each on 8 vCPUs (AMD EPYC).", "single points in VASP, with any trials of other spin states, by r²SCAN+rVV10, HSE06+D3(BJ), 2 runs (1 to 2 atoms): 138 to 360 s each on 8 vCPUs (AMD EPYC, Intel Xeon).", "single points in VASP, with any trials of other spin states, by r²SCAN+rVV10 (1 atoms): 139 s on 8 vCPUs (AMD EPYC).", "r²SCAN+rVV10 relaxation in VASP, with any trials of other spin states (2 atoms): 203 s on 8 vCPUs (Intel Xeon)."]}